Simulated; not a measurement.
{"formula": "LiCuO", "space_group": "I4/mmm", "property": "point defect", "of": {"defect": "N on O's site"}, "method": {"name": "r²SCAN supercell at one k-point, searched from several starting structures in PBEsol, corrected for its size, and set against HSE06's band edges", "program": "VASP 6.6.1, with our DFT code for the band edges and the permittivity, and pydefect 0.10.1 for the correction", "known_error": "Twenty-four acceptors' levels were 0.26 eV from measured ones on average, and mostly too deep; formation energies were 0.5 eV off for Schottky and Frenkel pairs, nearly all in halides, and a like calculation of neutral oxygen vacancies was 0.8 eV off."}, "notes": ["Charges from +1 to −1 were calculated, in a supercell of 96 atoms whose images lie 11.4 Å apart. There, at one mean-value k-point, away from Γ, VASP relaxed eight defect structures with PBEsol, and then, with r²SCAN, the best at each charge that the defect held. A relaxation stops, often at its first step in the second functional, once it is predicted to gain under 4 meV more in the first or 8 meV in the second, and that gain is counted. One that runs out of steps may have up to 50 meV left. The size correction (after Kumagai and Oba) uses a static permittivity of 6.4 to 8.6 by axis.", "N₂ and O₂ are taken as no richer than at 1000 K and 1 bar, and all else is at 0 K.", "Only the nearest neighbours are listed, so longer bonds may be left out.", "The remaining notes are on the crystal's structure and ground state.", "r²SCAN puts Cu's and Ag's filled d levels too high, so such a compound's gap is typically 0.8 to 1.5 eV too narrow, and can close."], "structure": {"cell": {"a": 8.394, "c": 3.824}, "sites": [["Li", "8i", 0.3518, 0, 0], ["Cu", "8h", 0.3412, 0.3412, 0], ["O", "8j", 0.1904, 0.5, 0]], "relaxed_in": "r²SCAN", "starting_structure": "a measured one from the Crystallography Open Database"}, "values": {"host_band_gap_eV": 2.29, "stable_charges": [0, -1], "transition_levels": [{"charges": "0/-1", "above_valence_band_eV": 1.18, "below_conduction_band_eV": 1.11}], "formation_energy_with_fermi_level_at_valence_band_top_eV": {"0": 3.1, "-1": 4.29}, "formation_energy_with_fermi_level_in_mid_gap_eV": 3.1, "growth_for_these_energies": {"favours_the_defect": "most", "chemical_potentials_from_elements_at_0_K_eV": {"N": -1.03, "O": -1.87}, "in_equilibrium_with": ["elemental Cu", "N₂ gas at 1000 K and 1 bar", "solid Li₂O from the Materials Project"]}, "unpaired_electrons": {"0": 1, "-1": 0}, "capture_of_a_carrier": {"charge_before": -1, "captures": "hole", "zero_phonon_line_eV": 1.18, "relaxation_energy_eV": 0.23, "mean_phonon_energy_meV": 66, "huang_rhys_factor": 3.4, "classical_barrier_to_nonradiative_capture_eV": 1.0, "emission_peak_if_radiative_eV": 0.95, "emission_width_at_300_K_eV": 0.31}}, "ground_state": {"method": "r²SCAN", "program": "our DFT code", "energy_above_hull_meV_per_atom": 0, "magnetic_order": "none"}, "notes_on_the_results": {"notes": ["Aligned by the mean electrostatic potential, HSE06's valence-band top lies 0.66 eV below r²SCAN's, and its conduction-band bottom 0.11 eV above r²SCAN's, whose gap is 1.52 eV with the supercell's settings. Unless it is said below, a deep level stays put while those edges move, so its depth changes by that edge's shift.", "At a charge of −1, it has 2 Cu at 1.80 Å and 4 Li at 1.97 to 2.01 Å, where O had 2 Cu at 1.84 Å and 4 Li at 1.94 to 2.03 Å. At a charge of 0, with one unpaired electron and 75% of the atoms' spin on one N and two Cu, it has 2 Cu at 1.79 Å and 4 Li at 2.01 to 2.06 Å, where O had 2 Cu at 1.84 Å and 4 Li at 1.94 to 2.03 Å.", "At a charge of −1 the defect can capture a hole from the valence-band top, which frees 1.18 eV. The atoms then move, by 0.7 amu^½ Å in mass-weighted distance, and give 0.23 eV to phonons, so the emission peaks at 0.95 eV. Of that relaxation, 0.10 eV is the correction for the cell's size, mostly for the ions' polarisation beyond it. The motion and its forces are only those within the cell. By the forces that set off that motion, the phonons' mean energy is 66 meV, and so the Huang–Rhys factor is 3.4. That makes the band 0.29 eV wide at half its height in the cold, and 0.31 eV at 300 K. The two states' parabolas cross 1.0 eV up, which is the classical barrier to capture without light. Any error in HSE06's gap passes into these energies. Stiff modes rule the phonons' mean energy, so the Huang–Rhys factor is a lower bound. In our tests in GaN, this method's emission peaks were 0.15 to 0.9 eV too low."]}, "run_times": {"this_property": ["Our DFT code, r²SCAN single point (12 atoms, 81 k-points): 9 s on 4 vCPUs (AMD EPYC).", "Our DFT code, HSE06 single point with band energies (12 atoms, 192 k-points, bands at 2 k-points): 51 s on 16 vCPUs (AMD EPYC).", "Our DFT code, r²SCAN single point with band energies (12 atoms, 192 k-points, bands at 4 k-points): 8 s on 4 vCPUs (AMD EPYC).", "Our DFT code, r²SCAN DFPT Γ-point phonons, permittivity and Born charges with their ground state (12 atoms, 160 k-points, further k-points of its own for the field's response): 24 s on 16 vCPUs (AMD EPYC).", "pydefect, finite-size charge corrections, 13 runs: 2 to 4 s each on 4 vCPUs (AMD EPYC), summing to 40 s.", "Its runs, timed or not, include those on the perfect crystal, and any on an element, but not those behind its hull of competing phases."]}}